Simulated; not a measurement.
{"formula": "Mn2NiPtN", "space_group": "P4/mmm", "property": "orbital make-up of the electronic states", "method": {"name": "r²SCAN, with Löwdin's projections of the states", "program": "our DFT code", "known_error": "In our tests on 61 crystals, our DFT code and VASP agreed within 0.05 eV on a centre and 1 point on a share nine times in ten, but another choice of orbitals often changes a share by 10 to 60% of itself, and typically moves a centre by 0.1 eV, or by 0.3 for an early metal's d and 0.7 for a metal's p."}, "notes": ["Our DFT code projects the states on free atoms' orbitals, made orthogonal by Löwdin's method, and our own script averages over energy, so counts and shares are approximate.", "A shell's centre is the mean energy of the middle 80% of its filled states, over all its element's atoms, and its marks are the means around their 10% and 90% points. Its count includes its share of the bonds, so a formally empty shell has one too.", "What a shell has below the lowest energy that is counted, as in the 2s bands of N, O and F, is left out, so its count can be short.", "Energies are from the Fermi level, and states are counted down to −12 eV. A shell may have gaps between its marks, so its centre is a mean and needn't be a level. Weight in a distant band can pull a mark far out, and the centre too.", "Densities of states are of both spins, and are converged to about 5%, except beside narrow peaks and in dips. Those at the Fermi level are averaged over about 0.1 eV, so beside a steep edge they take in its tail.", "The rest of the states lies in shells that aren't named, such as most elements' outer s, or in no orbital, as between the atoms. Most metals' empty p shells aren't projected on, so their neighbours' counts and shares take in part of that weight.", "These states are calculated without spin–orbit coupling, which would split Pt 5d.", "The remaining notes are on the crystal's structure and ground state.", "r²SCAN can give a metal moments that are too large, or that the real one lacks, and can choose the wrong order.", "r²SCAN's large moments on Mn made several metals' volumes over 5% too large in our tests."], "structure": {"cell": {"a": 3.952, "c": 3.787}, "sites": [["Mn", "2e", 0, 0.5, 0.5], ["Ni", "1a", 0, 0, 0], ["Pt", "1c", 0.5, 0.5, 0], ["N", "1b", 0, 0, 0.5]], "relaxed_in": "r²SCAN", "starting_structure": "a calculated one from the Alexandria database"}, "values": {"filled_shells": {"Mn 3d": {"electrons_per_atom": 5.4, "centre_eV": -3.23, "lower_mark_eV": -5.8, "upper_mark_eV": -1.2}, "Ni 3d": {"electrons_per_atom": 8.7, "centre_eV": -1.96, "lower_mark_eV": -4.6, "upper_mark_eV": -0.8}, "Pt 5d": {"electrons_per_atom": 9.2, "centre_eV": -3.3, "lower_mark_eV": -4.9, "upper_mark_eV": -1.4}, "N 2p": {"electrons_per_atom": 4.4, "centre_eV": -6.09, "lower_mark_eV": -7.8, "upper_mark_eV": -2.0}}, "states_at_the_fermi_level_per_eV_per_atom": 0.29, "mean_states_per_eV_per_atom_in_ranges_from_the_fermi_level": {"−1.5 to 0 eV": 0.9, "−0.3 to 0 eV": 0.32, "0 to 0.3 eV": 0.33, "0 to 1.5 eV": 0.42}, "shares_at_the_fermi_level_percent": {"Mn 3d": 31, "Ni 3d": 28, "Pt 5d": 13, "N 2p": 6, "the rest": 21}, "states_at_the_fermi_level_per_eV_per_atom_of_its_element": {"Mn 3d": 0.23, "Ni 3d": 0.4, "Pt 5d": 0.19, "N 2p": 0.092}}, "ground_state": {"method": "r²SCAN", "program": "our DFT code", "energy_above_hull_meV_per_atom": 0, "magnetic_order": "antiferromagnetic"}, "notes_on_the_results": {"notes": ["Within 1.5 eV of the Fermi level the density of states, per eV and atom and averaged over about 0.1 eV, is highest (1.77) at −1.10 eV. It stays above half of that from −2.98 to −0.68 eV, which reaches beyond those 1.5 eV. Within 1.5 eV of the Fermi level it is lowest (0.29) at the Fermi level."]}, "run_times": {"this_property": ["Our DFT code, r²SCAN single point with density of states (10 atoms, 405 k-points, 2,601-point k-mesh for the density of states, spin-polarised): 19 s on 16 vCPUs (AMD EPYC)."]}}